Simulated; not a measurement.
{"formula": "C14H16O4S", "space_group": "P-1", "property": "orbital make-up of the electronic states", "method": {"name": "r²SCAN+rVV10, with Löwdin's projections of the states", "program": "our DFT code", "known_error": "In our tests on 61 crystals, our DFT code and VASP agreed within 0.05 eV on a centre and 1 point on a share nine times in ten, but another choice of orbitals often changes a share by 10 to 60% of itself, and typically moves a centre by 0.1 eV, or by 0.3 for an early metal's d and 0.7 for a metal's p."}, "notes": ["Our DFT code projects the states on free atoms' orbitals, made orthogonal by Löwdin's method, and our own script averages over energy, so counts and shares are approximate.", "A shell's centre is the mean energy of the middle 80% of its filled states, over all its element's atoms, and its marks are the means around their 10% and 90% points. Its count includes its share of the bonds, so a formally empty shell has one too.", "What a shell has below the lowest energy that is counted, as in the 2s bands of N, O and F, is left out, so its count can be short.", "Energies are from the valence-band top, and states are counted down to −12 eV. A shell may have gaps between its marks, so its centre is a mean and needn't be a level. Weight in a distant band can pull a mark far out, and the centre too.", "The shares of the highest filled and the lowest empty state are means over any states that are degenerate with them. Those within 0.3 eV can differ, since a flatter band nearby can outweigh that state.", "The rest of the states lies in shells that aren't named, such as most elements' outer s, or in no orbital, as between the atoms.", "The remaining notes are on the crystal's structure and ground state.", "In a crystal of molecules, the gap in r²SCAN+rVV10 was typically 35 to 45% narrower than by G₀W₀ in our tests."], "structure": {"cell": {"a": 7.937, "b": 8.689, "c": 10.209, "alpha": 106.92, "beta": 91.88, "gamma": 111.7}, "sites": [["C", "2i", 0.0479, -0.0093, 0.1993], ["C", "2i", 0.0959, 0.7175, 0.2867], ["C", "2i", 0.1446, 0.036, 0.3407], ["C", "2i", 0.1693, 0.6988, 0.1505], ["C", "2i", 0.1692, 0.9021, 0.3839], ["C", "2i", 0.1979, 0.5404, 0.0888], ["C", "2i", 0.1996, 0.8115, 0.0753], ["C", "2i", 0.2133, 0.3671, 0.435], ["C", "2i", 0.2183, 0.1989, 0.4391], ["C", "2i", 0.2611, 0.9632, 0.5163], ["C", "2i", 0.3098, 0.8671, 0.6004], ["C", "2i", 0.3884, 0.6885, 0.9515], ["C", "2i", 0.4278, 0.6472, 0.8052], ["C", "2i", 0.4393, 0.2143, 0.9419], ["H", "2i", 0.0238, 0.0987, 0.181], ["H", "2i", 0.0548, 0.3345, 0.7323], ["H", "2i", 0.0819, 0.1237, 0.8248], ["H", "2i", 0.1111, 0.3981, 0.4949], ["H", "2i", 0.1307, 0.6326, 0.333], ["H", "2i", 0.1785, 0.3612, 0.3289], ["H", "2i", 0.2306, 0.8591, 0.6858], ["H", "2i", 0.2997, 0.5823, 0.7324], ["H", "2i", 0.2831, 0.7339, 0.5355], ["H", "2i", 0.3457, 0.4768, 0.4792], ["H", "2i", 0.3584, 0.2938, 0.9574], ["H", "2i", 0.3599, 0.0899, 0.9562], ["H", "2i", 0.4554, 0.93, 0.6453], ["H", "2i", 0.5034, 0.5628, 0.7906], ["H", "2i", 0.4721, 0.1911, 0.8372], ["H", "2i", 0.5129, 0.7681, 0.7872], ["O", "2i", 0.1516, 0.4141, 0.1294], ["O", "2i", 0.1598, 0.9503, 0.0942], ["O", "2i", 0.2771, 0.5273, 0.9704], ["O", "2i", 0.28, 0.7926, 0.9622], ["S", "2i", 0.318, 0.1865, 0.5865]], "relaxed_in": "r²SCAN+rVV10", "starting_structure": "a measured one from the Crystallography Open Database"}, "values": {"filled_shells": {"C 2p": {"electrons_per_atom": 2.7, "centre_eV": -5.28, "lower_mark_eV": -9.1, "upper_mark_eV": -1.7}, "H 1s": {"electrons_per_atom": 0.7, "centre_eV": -5.26, "lower_mark_eV": -8.9, "upper_mark_eV": -3.1}, "O 2p": {"electrons_per_atom": 4.4, "centre_eV": -4.66, "lower_mark_eV": -9.4, "upper_mark_eV": -1.4}, "S 3p": {"electrons_per_atom": 3.8, "centre_eV": -3.31, "lower_mark_eV": -7.6, "upper_mark_eV": -0.9}}, "shares_within_0.3_eV_of_the_valence_band_top_percent": {"C 2p": 87, "H 1s": 9, "O 2p": 2, "the rest": 2}, "shares_within_0.3_eV_of_the_conduction_band_bottom_percent": {"C 2p": 63, "O 2p": 30, "H 1s": 2, "the rest": 5}, "shares_of_the_highest_filled_state_percent": {"C 2p": 88, "H 1s": 8, "O 2p": 2, "the rest": 1}, "shares_of_the_lowest_empty_state_percent": {"C 2p": 63, "O 2p": 30, "H 1s": 2, "the rest": 5}}, "ground_state": {"method": "r²SCAN+rVV10", "program": "our DFT code", "energy_above_hull_meV_per_atom": 180, "magnetic_order": "none"}, "run_times": {"this_property": ["Our DFT code, r²SCAN+rVV10 single point with density of states (70 atoms, 48 k-points, 384-point k-mesh for the density of states): 6.9 min on 16 vCPUs (Intel Xeon)."]}}